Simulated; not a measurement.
{"material": "amorphous SiO₂/largely crystalline HfO₂ with an oxide layer of 50% P and 50% Yb, at 3.6×10¹⁴ cations/cm²", "family": "thinner and thicker dipole layers between amorphous silica and largely crystalline hafnia", "design": {"dopant": "P", "codopant": "Yb", "share": 50, "cations": 4}, "added_cations_1e14_per_cm2": {"P": 1.81, "Yb": 1.81}, "method": "Learned potentials made this structure. NEP89 quenched the two films, and PET-MAD relaxed them, and then, with every mass set to 25 u, melted the middle of the stack at 5000 K, held it at 3200 K for 4.5 ps, cooled it to 1400 K in 9 ps and then to 100 K, and relaxed it. r²SCAN in VASP at 420 eV (PAW, Γ point, dipole correction) then relaxed it for up to 12 steps, towards 0.12 eV/Å. Atoms tagged 0 stayed where the potentials put them, and those tagged 2 moved as one body. A threshold shift is the vacuum step of a blank, which is the same stack with a layer of HfO₂, less this stack's. The learned potential is poor for open 4f shells, so it melted Lu in place of Yb, and only the DFT relaxation tells the two apart. There Yb is trivalent, with its 4f electrons held in the core, so their levels are left out of the gap. In trials with P alone, at eight cations a cell, no chain of bonds joined the silica to the hafnia in 3 of 16 cells. The shift of such a cell is that of two separate faces with the oxide between them, and not of a bonded gate stack. Our DFT code has no PAW file of Eu, Gd or Yb with 4f in the core, so VASP calculated these cells. The undoped ones are our DFT code's. The blank's layer has as many cations as this one. What HSE06 adds to the blank is taken from a blank with eight. No cell was tested for whether bonds still join the silica to the hafnia.", "check_against_measurements": "At this dose the method failed its check. With La, Al and Y, mean shifts from the blank were 0.165 V off, where predicting no shift gives 0.166, though the three came out in the measured order. From the stack with no layer, which wasn't the check's zero, they were 0.05 V off. The measured values were interpolated or scaled from other doses, and the other elements and quantities are unchecked at this one. No measured shift was compared for P. No measured shift was compared for Yb.", "limits": "There is no silicon channel, gate metal or fixed charge, and the layer was put at the interface by hand. The potentials have no explicit long-range electrostatics. PET-MAD's energies favour large dipoles more than r²SCAN's do, so it probably exaggerates differences between layers. The slab's free faces can set its gap. The melt's height is fixed by an assumed volume for each oxide, which the added thickness mostly repeats.", "note": "This is one small glass. Its step scatters from glass to glass by 0.6 to 1.2 V, depending on the layer, so only the mean of many is a prediction. A state's shares are of its weight inside VASP's PAW spheres, and another division would give other shares.", "zero_of_the_shifts": "The blank only adds HfO₂ to HfO₂, which should shift nothing, yet its vacuum step lies 0.21 ± 0.05 V from that of the stack with no layer, for an unknown cause. So the zero of these shifts is unsure by about that much, and those from the blank were mostly more negative than the measured ones. This layer's mean shift is negative from the blank and positive from the stack with no layer, so the calculation doesn't show which way it moves a threshold.", "threshold_shift_of_all_cells_V": {"mean": -0.205, "standard_error": 0.078, "cells": 126, "mean_from_the_stack_with_no_layer": 0.014}, "r2SCAN": {"vacuum_step_hafnia_less_silica_eV": -1.129, "slab_gap_eV": 4.245, "highest_filled_state_shares": {"O": 0.94, "Si": 0.0, "Hf": 0.06, "Yb": 0.0, "P": 0.0}, "lowest_empty_state_shares": {"O": 0.12, "Si": 0.0, "Hf": 0.88, "Yb": 0.0, "P": 0.0}, "threshold_shift_V": -0.604, "largest_force_left_eV_per_angstrom": 0.069, "dopants": {"P": {"effective_coordination_number": 3.99, "oxygen_bond_angstrom": 1.528, "share_of_its_oxygens_on_Si": 0.0, "share_of_its_oxygens_on_Hf": 1.0}, "Yb": {"effective_coordination_number": 4.99, "oxygen_bond_angstrom": 2.163, "share_of_its_oxygens_on_Si": 0.3, "share_of_its_oxygens_on_Hf": 0.8}}, "Si_O_Si_bridges": 44, "oxygens_on_one_Si": 8, "O_O_bonds": 0}, "structure_from_the_learned_potentials": {"cell_angstrom": [10.5, 10.5, 28.0], "elements": "O O O O Si O O Si Si Si O O Si O O O O Si Si O O O O O Si Si O Si O O O O O Si Si Si O Si Si Si Si O O O O O O Si O O O O O O O O O O Si Si Si O O Si O O Si O O O Si O O O O O Hf O O Hf O O O O Hf O O O O O O O Hf O Hf O Hf O O Hf O O Hf Hf Hf Hf O Hf Hf O O Hf O O Hf O O O O O O Hf Hf O Hf O O O O O Hf Hf Hf O O Hf O Hf O O Hf O O O Yb O P O O O Yb P O O O O", "tags": "101101000001100010010001011001010111111110001101100101011110111010010001211112222122122111112211122211121112211212122121211121121212222212211222111111111111", "positions_angstrom": [[1.866, 6.668, 10.412], [8.428, 9.501, 7.338], [1.334, 2.49, 9.477], [10.372, 5.786, 13.257], [6.46, 1.243, 5.862], [8.393, 7.963, 12.184], [7.334, 5.438, 5.578], [0.918, 10.482, 6.376], [5.293, 10.36, 8.106], [8.407, 6.592, 6.037], [3.147, 2.494, 5.945], [9.122, 3.823, 12.229], [7.271, 8.253, 11.121], [2.041, 4.934, 5.915], [6.105, 4.55, 7.828], [6.341, 0.931, 7.454], [5.059, 10.396, 9.7], [0.314, 2.493, 8.188], [7.405, 8.448, 8.034], [1.733, 9.279, 10.16], [0.814, 1.424, 7.098], [8.409, 8.034, 5.206], [5.873, 8.886, 7.645], [4.363, 5.83, 12.37], [0.693, 5.272, 6.782], [5.082, 10.336, 11.325], [5.448, 1.317, 11.831], [3.574, 0.929, 5.99], [9.287, 2.164, 8.581], [5.432, 2.915, 9.782], [3.861, 0.274, 7.465], [3.685, 1.227, 14.283], [2.281, 0.068, 5.478], [0.43, 9.275, 9.135], [2.471, 8.063, 10.969], [10.35, 4.834, 11.942], [6.423, 6.805, 11.213], [0.552, 6.456, 9.516], [9.168, 1.291, 9.976], [7.895, 3.52, 13.222], [2.811, 0.576, 13.083], [7.872, 6.982, 7.529], [10.147, 10.115, 5.427], [5.003, 0.852, 5.192], [6.244, 9.325, 11.776], [10.228, 7.836, 9.345], [0.218, 3.897, 7.447], [6.344, 2.359, 11.012], [2.236, 1.575, 11.931], [9.927, 5.966, 6.012], [1.153, 6.205, 8.01], [4.652, 5.403, 9.802], [7.592, 0.254, 5.201], [2.288, 7.941, 12.57], [3.555, 4.084, 7.955], [7.642, 1.505, 10.471], [3.729, 10.034, 12.173], [6.678, 3.5, 12.12], [1.127, 2.394, 11.111], [6.264, 4.364, 6.196], [4.846, 6.445, 10.961], [9.801, 10.346, 9.571], [10.133, 5.456, 10.419], [4.898, 4.13, 8.869], [10.156, 1.707, 11.202], [6.743, 2.852, 5.747], [3.355, 4.049, 6.33], [1.15, 3.872, 11.783], [0.94, 9.397, 7.58], [4.732, 4.597, 5.641], [8.635, 9.6, 5.729], [7.559, 8.605, 9.609], [4.509, 9.55, 20.993], [10.197, 4.06, 15.938], [7.947, 2.166, 14.113], [8.124, 0.813, 19.128], [9.594, 5.794, 15.13], [7.278, 0.803, 22.753], [1.98, 9.548, 20.787], [0.738, 2.55, 22.375], [7.277, 7.806, 22.764], [4.704, 9.75, 17.597], [7.277, 4.298, 22.759], [4.834, 4.304, 22.801], [4.42, 1.007, 16.128], [4.834, 7.798, 22.804], [4.513, 2.552, 20.988], [8.467, 7.816, 19.077], [7.415, 9.394, 17.22], [8.429, 4.18, 19.158], [3.337, 4.262, 19.222], [7.842, 4.876, 14.187], [5.982, 2.55, 22.382], [9.756, 9.549, 20.996], [4.324, 5.921, 18.625], [4.079, 7.857, 10.642], [6.51, 10.101, 18.949], [4.835, 0.802, 22.804], [7.228, 6.058, 20.804], [5.981, 9.55, 22.385], [9.333, 10.015, 15.716], [2.59, 0.032, 16.583], [7.062, 2.616, 18.632], [0.732, 6.05, 22.378], [2.454, 2.623, 18.566], [2.61, 9.464, 18.336], [2.783, 5.825, 17.276], [3.394, 7.8, 21.273], [5.977, 6.051, 22.385], [6.016, 10.366, 15.15], [0.728, 6.784, 16.039], [8.641, 7.802, 21.286], [5.956, 4.53, 18.558], [7.227, 9.552, 20.8], [7.574, 5.921, 18.642], [4.511, 6.052, 20.985], [10.09, 4.304, 22.806], [3.569, 2.565, 16.999], [2.031, 7.803, 22.751], [5.386, 7.511, 14.327], [9.757, 6.054, 20.992], [9.166, 8.31, 17.157], [7.687, 0.851, 15.597], [2.871, 0.747, 19.162], [3.397, 4.301, 21.27], [0.639, 9.106, 17.499], [0.414, 1.741, 15.789], [1.984, 2.553, 20.787], [5.616, 1.265, 19.151], [2.031, 4.297, 22.744], [3.551, 7.002, 13.7], [3.399, 0.8, 21.27], [8.645, 4.302, 21.285], [10.09, 0.802, 22.804], [9.76, 2.554, 20.992], [0.736, 9.548, 22.377], [3.471, 7.768, 19.113], [8.648, 0.801, 21.282], [2.03, 0.798, 22.741], [6.335, 1.835, 16.759], [0.836, 10.319, 15.627], [1.981, 6.057, 20.791], [10.088, 7.798, 22.808], [7.233, 2.556, 20.798], [5.716, 8.465, 16.204], [5.885, 6.945, 17.788], [10.211, 2.754, 16.707], [8.777, 2.277, 16.987], [8.442, 7.489, 15.12], [1.575, 10.296, 13.816], [7.205, 6.842, 13.487], [2.239, 6.502, 16.032], [3.025, 7.825, 15.774], [0.543, 2.872, 17.989], [8.857, 6.232, 17.139], [2.568, 5.632, 14.796]]}, "structure_after_r2SCAN": {"cell_angstrom": [10.5, 10.5, 28.0], "elements": "O O O O Si O O Si Si Si O O Si O O O O Si Si O O O O O Si Si O Si O O O O O Si Si Si O Si Si Si Si O O O O O O Si O O O O O O O O O O Si Si Si O O Si O O Si O O O Si O O O O O Hf O O Hf O O O O Hf O O O O O O O Hf O Hf O Hf O O Hf O O Hf Hf Hf Hf O Hf Hf O O Hf O O Hf O O O O O O Hf Hf O Hf O O O O O Hf Hf Hf O O Hf O Hf O O Hf O O O Yb O P O O O Yb P O O O O", "tags": "101101000001100010010001011001010111111110001101100101011110111010010001211112222122122111112211122211121112211212122121211121121212222212211222111111111111", "positions_angstrom": [[1.839, 6.696, 10.406], [8.428, 9.501, 7.338], [1.326, 2.552, 9.466], [10.296, 5.884, 13.224], [6.46, 1.243, 5.862], [8.395, 8.047, 12.157], [7.334, 5.438, 5.578], [0.918, 10.482, 6.376], [5.293, 10.36, 8.106], [8.407, 6.592, 6.037], [3.147, 2.494, 5.945], [9.092, 3.867, 12.252], [7.262, 8.323, 11.105], [2.041, 4.934, 5.915], [6.105, 4.55, 7.828], [6.341, 0.931, 7.454], [5.063, 10.418, 9.7], [0.314, 2.493, 8.188], [7.405, 8.448, 8.034], [1.726, 9.306, 10.138], [0.814, 1.424, 7.098], [8.409, 8.034, 5.206], [5.873, 8.886, 7.645], [4.355, 5.833, 12.312], [0.693, 5.272, 6.782], [5.056, 10.383, 11.328], [5.448, 1.354, 11.843], [3.574, 0.929, 5.99], [9.287, 2.164, 8.581], [5.403, 2.907, 9.77], [3.861, 0.274, 7.465], [3.535, 1.333, 14.22], [2.281, 0.068, 5.478], [0.414, 9.297, 9.131], [2.456, 8.094, 10.943], [10.299, 4.894, 11.938], [6.415, 6.87, 11.182], [0.53, 6.475, 9.503], [9.154, 1.316, 9.983], [7.818, 3.616, 13.198], [2.722, 0.639, 13.013], [7.872, 6.982, 7.529], [10.147, 10.115, 5.427], [5.003, 0.852, 5.192], [6.213, 9.36, 11.784], [10.208, 7.856, 9.324], [0.218, 3.897, 7.447], [6.329, 2.393, 11.004], [2.238, 1.651, 11.846], [9.927, 5.966, 6.012], [1.153, 6.205, 8.01], [4.676, 5.432, 9.761], [7.592, 0.254, 5.201], [2.281, 7.985, 12.546], [3.555, 4.084, 7.955], [7.629, 1.54, 10.475], [3.682, 10.094, 12.143], [6.641, 3.594, 12.052], [1.103, 2.478, 11.092], [6.264, 4.364, 6.196], [4.847, 6.475, 10.918], [9.801, 10.371, 9.594], [10.094, 5.486, 10.402], [4.898, 4.13, 8.869], [10.137, 1.781, 11.19], [6.743, 2.852, 5.747], [3.355, 4.049, 6.33], [1.113, 3.944, 11.788], [0.94, 9.397, 7.58], [4.732, 4.597, 5.641], [8.635, 9.6, 5.729], [7.555, 8.67, 9.598], [4.194, 9.684, 20.84], [9.988, 4.139, 15.82], [7.797, 2.258, 14.074], [7.843, 0.949, 18.994], [9.516, 5.912, 15.091], [6.963, 0.937, 22.6], [1.665, 9.682, 20.634], [0.423, 2.684, 22.222], [6.962, 7.94, 22.612], [4.458, 9.887, 17.506], [6.962, 4.433, 22.606], [4.519, 4.438, 22.649], [4.202, 1.126, 16.068], [4.519, 7.932, 22.651], [4.198, 2.686, 20.835], [8.198, 7.961, 18.949], [7.174, 9.54, 17.08], [8.155, 4.311, 19.024], [3.109, 4.391, 19.096], [7.761, 4.988, 14.138], [5.668, 2.684, 22.229], [9.441, 9.683, 20.843], [4.124, 6.04, 18.547], [4.062, 7.88, 10.61], [6.244, 10.247, 18.801], [4.52, 0.936, 22.651], [6.914, 6.193, 20.651], [5.666, 9.684, 22.232], [9.123, 10.145, 15.603], [2.372, 0.08, 16.421], [6.788, 2.76, 18.501], [0.417, 6.184, 22.225], [2.21, 2.761, 18.457], [2.354, 9.59, 18.204], [2.664, 5.871, 17.16], [3.079, 7.934, 21.12], [5.662, 6.185, 22.232], [5.778, 10.464, 15.071], [0.671, 6.844, 15.92], [8.326, 7.936, 21.134], [5.724, 4.667, 18.398], [6.912, 9.686, 20.647], [7.358, 6.07, 18.504], [4.196, 6.186, 20.832], [9.775, 4.438, 22.653], [3.296, 2.659, 16.889], [1.716, 7.937, 22.598], [5.322, 7.557, 14.256], [9.442, 6.188, 20.839], [8.931, 8.472, 17.03], [7.454, 0.925, 15.52], [2.597, 0.875, 19.013], [3.082, 4.435, 21.117], [0.404, 9.22, 17.34], [0.245, 1.833, 15.69], [1.669, 2.687, 20.634], [5.345, 1.412, 19.001], [1.716, 4.431, 22.591], [3.526, 6.985, 13.622], [3.084, 0.934, 21.117], [8.33, 4.436, 21.132], [9.776, 0.936, 22.652], [9.445, 2.688, 20.839], [0.421, 9.682, 22.224], [3.198, 7.894, 18.971], [8.333, 0.936, 21.129], [1.716, 0.932, 22.588], [6.111, 1.956, 16.642], [0.627, 10.422, 15.467], [1.666, 6.191, 20.638], [9.773, 7.932, 22.656], [6.918, 2.69, 20.645], [5.434, 8.574, 16.113], [5.673, 7.105, 17.721], [10.003, 2.833, 16.586], [8.579, 2.35, 16.86], [8.383, 7.614, 15.053], [1.433, 10.392, 13.687], [7.155, 6.949, 13.443], [2.164, 6.539, 15.91], [2.994, 7.838, 15.666], [0.315, 2.993, 17.871], [8.698, 6.368, 17.056], [2.49, 5.649, 14.696]]}, "run_times": ["melt and quench of 2 cells with the learned potential PET-MAD, 64 runs (156 atoms): 1,892 to 5,159 s each on 4 vCPUs (AMD EPYC, Intel Xeon).", "r²SCAN relaxation in VASP, 128 runs (156 atoms): 728 to 9,802 s each on 16 vCPUs (AMD EPYC, Intel Xeon).", "HSE06 single point in VASP, 4 runs (156 atoms): 1,035 to 1,265 s each on 16 vCPUs (AMD EPYC, Intel Xeon)."]}